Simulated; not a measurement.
{"material": "amorphous SiO₂/largely crystalline HfO₂ with an oxide layer of 75% Lu and 25% Ca", "family": "dipole layers between amorphous silica and largely crystalline hafnia", "design": {"dopant": "Ca", "codopant": "Lu", "share": 75}, "added_cations_1e14_per_cm2": {"Ca": 1.81, "Lu": 5.44}, "method": "Learned potentials made this structure. NEP89 quenched the two films, and PET-MAD relaxed them, and then, with every mass set to 25 u, melted the middle of the stack at 5000 K, held it at 3200 K for 4.5 ps, cooled it to 1400 K in 9 ps and then to 100 K, and relaxed it. r²SCAN at 500 eV (PAW, Γ point, dipole correction) then relaxed it for up to 12 steps, towards 0.12 eV/Å. Atoms tagged 0 stayed where the potentials put them, and those tagged 2 moved as one body. The undoped stacks' and crystalline oxides' values were calculated beforehand in the DFT code, with the same PAW files. A threshold shift is the vacuum step of a blank, which is the same stack with a layer of HfO₂, less this stack's.", "check_against_measurements": "This method missed its check: for six elements, differences between mean shifts were 0.32 V off, where 0.25 was allowed and predicting no change gives 0.44. That supports a large change's direction, and not its size. The other quantities are unchecked. No measured shift was compared for Ca. No measured shift was compared for Lu.", "limits": "There is no silicon channel, gate metal or fixed charge, and the layer was put at the interface by hand. The potentials have no explicit long-range electrostatics. PET-MAD's energies favour large dipoles more than r²SCAN's do, so it probably exaggerates differences between layers. The slab's free faces can set its gap. The melt's height is fixed by an assumed volume for each oxide, which the added thickness mostly repeats.", "note": "This is one small glass. Its step scatters from glass to glass by 0.6 to 1.2 V, depending on the layer, so only the mean of many is a prediction. A state's shares are as the DFT code divides it among the atoms, and another division would give other shares.", "zero_of_the_shifts": "The blank only adds HfO₂ to HfO₂, which should shift nothing, yet its vacuum step lies 0.26 ± 0.05 V from that of the stack with no layer, for an unknown cause. So the zero of these shifts is unsure by about that much, and those from the blank were mostly more negative than the measured ones.", "threshold_shift_of_all_cells_V": {"mean": -0.442, "standard_error": 0.078, "cells": 128, "mean_from_the_stack_with_no_layer": -0.178}, "r2SCAN": {"vacuum_step_hafnia_less_silica_eV": -0.518, "slab_gap_eV": 3.61, "highest_filled_state_shares": {"O": 0.95, "Si": 0.0, "Hf": 0.05, "Lu": 0.0, "Ca": 0.0}, "lowest_empty_state_shares": {"O": 0.47, "Si": 0.04, "Hf": 0.42, "Lu": 0.06, "Ca": 0.01}, "threshold_shift_V": -1.041, "largest_force_left_eV_per_angstrom": 0.087, "dopants": {"Ca": {"effective_coordination_number": 5.76, "oxygen_bond_angstrom": 2.445, "share_of_its_oxygens_on_Si": 0.54, "share_of_its_oxygens_on_Hf": 0.38}, "Lu": {"effective_coordination_number": 4.89, "oxygen_bond_angstrom": 2.208, "share_of_its_oxygens_on_Si": 0.59, "share_of_its_oxygens_on_Hf": 0.5}}, "Si_O_Si_bridges": 39, "oxygens_on_one_Si": 18, "O_O_bonds": 0}, "structure_from_the_learned_potentials": {"cell_angstrom": [10.5, 10.5, 29.0], "elements": "O O Si O O O O Si Si O O Si O O O Si O O Si Si Si O O Si O O O Si O O Si Si O O O O O Si Si O O O Si Si O O Si O O Si O O O O O O O O O Si O Si Si O O O O Si Si O O Si O Hf O Hf O Hf Hf O O Hf Hf O O O O Hf O O O O O O O Hf O Hf O Hf O Hf O O Hf O O Hf O O O Hf O Hf O O O O O Hf O O O Hf O O O O Hf Hf O Hf Hf Hf O O O Hf O O O O O Hf Lu Lu O O O Ca Lu Lu O O O Lu O O O Ca Lu O O", "tags": "0111010001010011100100100000110011000100101011101110101000011010111101111122111211212222112221121111121221112222222211111211121212211212222112221111111111111111111", "positions_angstrom": [[2.293, 9.936, 7.224], [7.985, 0.647, 9.857], [8.124, 8.013, 11.575], [2.538, 5.209, 10.962], [10.026, 10.475, 7.43], [9.713, 8.193, 11.596], [7.614, 9.796, 6.121], [3.198, 8.731, 6.63], [0.568, 2.601, 8.697], [4.98, 0.838, 15.688], [9.346, 1.275, 5.333], [5.578, 2.204, 15.006], [1.461, 1.271, 8.705], [9.196, 4.045, 5.464], [6.373, 1.622, 13.631], [6.192, 6.891, 9.692], [9.068, 7.744, 16.474], [6.15, 9.936, 8.276], [1.002, 10.329, 8.124], [6.307, 5.929, 12.487], [3.392, 6.002, 7.506], [3.493, 7.612, 7.783], [6.568, 4.442, 13.071], [0.441, 7.893, 5.83], [5.853, 1.203, 6.315], [0.282, 7.858, 7.471], [1.754, 5.787, 7.573], [6.083, 5.442, 6.772], [7.621, 7.616, 10.073], [5.575, 0.211, 10.737], [0.398, 6.431, 8.282], [9.341, 2.633, 6.253], [5.897, 5.774, 10.89], [4.044, 3.164, 10.617], [2.081, 8.043, 5.558], [0.166, 2.857, 7.156], [4.703, 9.292, 6.148], [3.064, 4.138, 9.816], [6.062, 10.117, 6.66], [10.09, 9.16, 5.249], [0.898, 6.257, 15.806], [6.029, 2.026, 8.775], [4.609, 9.335, 10.957], [9.2, 10.286, 6.024], [9.106, 1.368, 12.177], [1.605, 3.681, 9.26], [1.77, 9.635, 10.88], [9.614, 5.577, 7.686], [7.614, 3.053, 11.006], [1.704, 4.946, 12.336], [9.871, 2.496, 9.788], [6.267, 6.156, 8.215], [3.24, 9.834, 10.261], [4.55, 5.86, 6.305], [0.824, 9.5, 9.549], [10.116, 6.56, 5.318], [7.469, 5.895, 5.999], [5.995, 3.833, 6.776], [8.076, 2.392, 7.233], [6.435, 0.558, 9.402], [7.571, 9.327, 12.292], [9.087, 5.544, 6.109], [8.667, 1.886, 10.668], [3.85, 4.76, 8.476], [0.338, 6.583, 9.832], [1.752, 8.088, 11.598], [5.132, 8.075, 10.025], [0.429, 7.206, 11.299], [6.465, 2.39, 7.258], [7.793, 6.653, 12.457], [5.295, 6.578, 13.521], [7.529, 7.869, 15.901], [2.587, 8.794, 15.421], [7.984, 0.544, 19.466], [4.626, 0.52, 21.742], [8.118, 1.782, 23.321], [1.196, 8.441, 18.103], [1.11, 4.389, 19.114], [6.807, 3.249, 18.017], [6.364, 2.933, 23.75], [2.56, 5.583, 13.515], [2.226, 7.2, 16.864], [9.864, 4.368, 22.219], [1.24, 2.386, 19.348], [4.626, 5.77, 21.736], [9.871, 0.491, 23.695], [1.115, 0.525, 21.737], [4.62, 7.029, 23.318], [2.937, 4.297, 20.135], [5.152, 4.438, 17.574], [9.874, 8.183, 23.748], [8.122, 8.498, 21.935], [4.623, 8.497, 21.929], [6.405, 9.734, 20.069], [9.433, 0.899, 14.73], [4.619, 1.782, 23.321], [7.43, 6.362, 15.302], [4.396, 5.309, 19.258], [8.638, 2.176, 18.468], [6.212, 10.173, 16.962], [4.506, 7.251, 19.186], [1.116, 1.783, 23.32], [2.575, 5.619, 18.119], [1.115, 3.249, 21.928], [1.118, 7.033, 23.315], [2.808, 9.874, 20.085], [1.378, 0.159, 12.026], [7.924, 0.265, 13.63], [6.375, 0.492, 23.693], [4.618, 3.244, 21.926], [2.868, 5.74, 23.68], [9.871, 9.62, 22.221], [8.114, 5.775, 21.738], [2.867, 4.363, 22.216], [8.116, 3.248, 21.93], [1.11, 5.773, 21.735], [7.349, 9.383, 15.115], [0.308, 5.894, 12.25], [8.304, 7.575, 19.471], [9.699, 8.35, 18.317], [0.49, 3.936, 17.216], [2.868, 8.18, 23.746], [9.59, 3.992, 15.067], [4.576, 9.124, 19.561], [9.844, 4.416, 20.147], [6.369, 5.74, 23.694], [10.162, 6.209, 18.382], [6.368, 8.182, 23.751], [9.632, 5.464, 16.419], [6.374, 9.615, 22.224], [8.126, 0.525, 21.739], [1.188, 0.476, 19.508], [8.381, 5.652, 19.565], [6.367, 4.367, 22.22], [8.056, 4.824, 17.68], [9.866, 2.934, 23.748], [2.868, 0.491, 23.688], [8.12, 7.03, 23.322], [2.867, 2.932, 23.746], [8.178, 9.95, 17.814], [9.865, 10.036, 19.858], [1.121, 8.5, 21.924], [9.865, 5.741, 23.69], [2.872, 9.616, 22.221], [2.732, 0.191, 16.238], [5.704, 2.903, 11.807], [4.384, 8.972, 12.479], [4.345, 9.844, 17.724], [3.798, 6.41, 15.752], [8.971, 4.433, 12.983], [3.422, 7.568, 13.791], [5.507, 5.255, 15.424], [1.013, 0.523, 17.496], [6.279, 1.266, 18.353], [1.612, 1.8, 15.212], [10.215, 2.027, 16.558], [6.468, 4.512, 19.847], [6.699, 2.876, 15.985], [6.334, 8.15, 16.967], [2.15, 4.2, 15.313], [0.589, 1.532, 13.319], [4.501, 3.348, 14.649], [1.059, 3.52, 12.729]]}, "structure_after_r2SCAN": {"cell_angstrom": [10.5, 10.5, 29.0], "elements": "O O Si O O O O Si Si O O Si O O O Si O O Si Si Si O O Si O O O Si O O Si Si O O O O O Si Si O O O Si Si O O Si O O Si O O O O O O O O O Si O Si Si O O O O Si Si O O Si O Hf O Hf O Hf Hf O O Hf Hf O O O O Hf O O O O O O O Hf O Hf O Hf O Hf O O Hf O O Hf O O O Hf O Hf O O O O O Hf O O O Hf O O O O Hf Hf O Hf Hf Hf O O O Hf O O O O O Hf Lu Lu O O O Ca Lu Lu O O O Lu O O O Ca Lu O O", "tags": "0111010001010011100100100000110011000100101011101110101000011010111101111122111211212222112221121111121221112222222211111211121212211212222112221111111111111111111", "positions_angstrom": [[2.293, 9.936, 7.224], [8.026, 0.592, 9.745], [8.271, 7.938, 11.429], [2.578, 5.244, 10.888], [10.026, 10.475, 7.43], [9.849, 8.174, 11.578], [7.614, 9.796, 6.121], [3.198, 8.731, 6.63], [0.568, 2.601, 8.697], [5.096, 0.628, 15.442], [9.346, 1.275, 5.333], [5.75, 1.947, 14.751], [1.461, 1.271, 8.705], [9.196, 4.045, 5.464], [6.568, 1.373, 13.425], [6.31, 6.881, 9.661], [9.224, 7.549, 16.187], [6.15, 9.936, 8.276], [1.002, 10.329, 8.124], [6.468, 5.869, 12.361], [3.392, 6.002, 7.506], [3.493, 7.612, 7.783], [6.695, 4.394, 12.975], [0.441, 7.893, 5.83], [5.853, 1.203, 6.315], [0.282, 7.858, 7.471], [1.754, 5.787, 7.573], [6.083, 5.442, 6.772], [7.798, 7.528, 9.925], [5.624, 0.238, 10.749], [0.398, 6.431, 8.282], [9.341, 2.633, 6.253], [6.027, 5.717, 10.792], [4.013, 3.12, 10.606], [2.081, 8.043, 5.558], [0.166, 2.857, 7.156], [4.703, 9.292, 6.148], [3.074, 4.12, 9.793], [6.062, 10.117, 6.66], [10.09, 9.16, 5.249], [1.061, 6.098, 15.633], [6.029, 2.026, 8.775], [4.714, 9.328, 10.968], [9.2, 10.286, 6.024], [9.258, 1.196, 12.026], [1.609, 3.68, 9.24], [1.903, 9.576, 10.821], [9.614, 5.577, 7.686], [7.617, 2.897, 11.04], [1.766, 4.834, 12.25], [9.84, 2.52, 9.736], [6.267, 6.156, 8.215], [3.364, 9.756, 10.179], [4.55, 5.86, 6.305], [0.898, 9.471, 9.53], [10.116, 6.56, 5.318], [7.469, 5.895, 5.999], [5.995, 3.833, 6.776], [8.076, 2.392, 7.233], [6.451, 0.562, 9.39], [7.62, 9.23, 12.079], [9.087, 5.544, 6.109], [8.695, 1.796, 10.606], [3.85, 4.76, 8.476], [0.329, 6.517, 9.838], [1.894, 8.02, 11.516], [5.313, 8.082, 10.078], [0.548, 7.158, 11.29], [6.465, 2.39, 7.258], [7.956, 6.57, 12.302], [5.429, 6.536, 13.348], [7.674, 7.677, 15.655], [2.685, 8.56, 15.24], [8.08, 0.309, 19.166], [4.711, 0.275, 21.393], [8.203, 1.537, 22.972], [1.335, 8.159, 17.966], [1.172, 4.112, 18.829], [6.935, 3.024, 17.73], [6.449, 2.688, 23.401], [2.719, 5.263, 13.439], [2.415, 7.005, 16.701], [9.95, 4.122, 21.87], [1.287, 2.093, 18.943], [4.711, 5.525, 21.388], [9.956, 0.246, 23.346], [1.2, 0.28, 21.389], [4.705, 6.784, 22.97], [3.025, 4.028, 19.793], [5.226, 4.14, 17.212], [9.959, 7.938, 23.399], [8.207, 8.253, 21.586], [4.708, 8.252, 21.581], [6.481, 9.468, 19.699], [9.61, 0.716, 14.585], [4.704, 1.537, 22.972], [7.573, 6.174, 15.058], [4.458, 5.029, 18.883], [8.763, 1.929, 18.153], [6.335, 9.948, 16.714], [4.371, 6.984, 18.717], [1.201, 1.538, 22.971], [2.658, 5.192, 17.696], [1.2, 3.004, 21.58], [1.203, 6.788, 22.966], [2.931, 9.644, 19.759], [1.554, 0.092, 11.982], [8.119, 0.09, 13.448], [6.46, 0.247, 23.344], [4.703, 2.999, 21.578], [2.953, 5.495, 23.332], [9.956, 9.374, 21.873], [8.199, 5.53, 21.389], [2.952, 4.118, 21.867], [8.201, 3.003, 21.582], [1.195, 5.528, 21.386], [7.493, 9.183, 14.885], [0.453, 5.892, 12.291], [8.366, 7.35, 19.137], [9.82, 8.104, 18.049], [0.52, 3.734, 16.939], [2.954, 7.935, 23.398], [9.696, 3.857, 14.731], [4.65, 8.832, 19.229], [9.897, 4.138, 19.815], [6.454, 5.495, 23.345], [10.25, 5.979, 18.134], [6.454, 7.937, 23.403], [9.763, 5.267, 16.108], [6.459, 9.37, 21.875], [8.211, 0.28, 21.391], [1.29, 0.17, 19.19], [8.47, 5.432, 19.232], [6.452, 4.122, 21.872], [8.154, 4.6, 17.352], [9.951, 2.689, 23.399], [2.954, 0.246, 23.34], [8.205, 6.785, 22.974], [2.952, 2.686, 23.397], [8.308, 9.731, 17.521], [9.963, 9.775, 19.56], [1.206, 8.254, 21.576], [9.95, 5.496, 23.342], [2.957, 9.37, 21.872], [2.883, -0.006, 15.933], [5.654, 2.808, 11.856], [4.424, 8.977, 12.479], [4.448, 9.627, 17.431], [3.966, 6.208, 15.546], [9.089, 4.293, 12.685], [3.497, 7.371, 13.62], [5.684, 5.06, 15.136], [1.134, 0.171, 17.177], [6.396, 1.05, 18.086], [1.801, 1.708, 15.047], [10.361, 1.76, 16.413], [6.528, 4.282, 19.501], [6.851, 2.618, 15.727], [6.476, 7.927, 16.729], [2.404, 4.092, 15.4], [0.71, 1.502, 13.199], [4.731, 3.07, 14.206], [1.012, 3.424, 12.358]]}, "run_times": ["melt and quench of 2 cells with the learned potential PET-MAD, 64 runs (163 atoms): 2,431 to 6,362 s each on 4 vCPUs (AMD EPYC, Intel Xeon).", "r²SCAN relaxation, 128 runs (163 atoms): 152 to 1,458 s each on 16 vCPUs (AMD EPYC, Intel Xeon).", "HSE06 single point, 4 runs (163 atoms): 861 to 1,273 s each on 16 vCPUs (AMD EPYC, Intel Xeon)."]}